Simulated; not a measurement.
{"formula": "BaCo(SO4)2", "space_group": "P-1", "property": "lattice thermal conductivity", "of": {"temperature_K": 300}, "method": {"name": "the phonons' Boltzmann equation with three-phonon, four-phonon and isotope scattering but none by spins, and wave-like tunnelling between branches, on forces from r²SCAN+U", "program": "The DFT code, and phono3py 4.13, with our own scripts for the force constants, the four-phonon rates and the isotopes' scattering", "known_error": "In our test of r²SCAN near 300 K on 7 crystals with such strongly damped phonons, it was typically a factor of 1.4 from the measured value, and mostly too low. None of those was a metal or a magnet, or held hydrogen. Our first tests had four-phonon rates from the quartic constants alone. With this record's method, on r²SCAN's or r²SCAN+rVV10's forces from the DFT code, 68 crystals' conductivities near 300 K lay a median of 12% above their measured values, and missed them by a factor of 1.3 on average. Most of those have no molecular ion."}, "notes": ["The crystal is taken as perfectly ordered, and any mixing of its elements on one kind of site, as in a solid solution, would usually lower the conductivity, and greatly if their masses differ widely.", "The conductivity is a mean over directions, for the perfect lattice as it is at 0 K, whether or not that survives to this temperature.", "The force constants were fitted to the forces in 70 randomly displaced supercells, with Born charges found by perturbation theory with PBEsol+U, on the crystal as relaxed in that, with a U of 3.32 eV on Co.", "The forces are those of the antiferromagnetic state that was calculated, at 0 K. Heat that the spins carry is left out, and so is their scattering of phonons. That scattering would lower the lattice's part, above all where the spins are disordered. In our test at 300 K, MnF₂, MnO and MnTe, and NiO and Fe₂O₃ with a U, came out at 0.7 to 1.4 times their measured conductivities, but Cr₂O₃ at 3.4 times.", "The strongest bonds set the cubic forces' share, which says little of a loosely held atom.", "The carriers' medians are weighted by the heat that each mode carries, and that of the free path needn't be the product of the other two. These medians follow whichever modes still carry the heat, so more scattering can raise them.", "Branches are counted from the lowest at each wavevector.", "The phonons' mesh has 847 wavevectors, and a listed mode's share of the heat is that of all its equivalent wavevectors together. The modes nearest Γ also stand for the longer waves that the mesh misses, so their shares, and those of the lowest frequencies, depend on the mesh.", "Tunnelling between branches is in the conductivity, and is left out of the shares of the heat and of the medians.", "An element's sites are numbered in the order in which the structure lists them.", "The heat capacity and the diffusivity too are the vibrations' alone.", "Wavevectors q are in the reciprocal axes of the conventional cell.", "The remaining notes are on the crystal's structure and ground state.", "The crystal's structure is within 0.1 Å of space group C2/m.", "In our tests on oxides, the gap in r²SCAN with a U missed measured ones by 0.5 eV on average, and was about as often too wide as too narrow.", "r²SCAN+U can choose the wrong magnetic order, or give one to a crystal that really has none.", "With a U, an order of the d orbitals can distort a crystal far more than it really does."], "caution": "Some of these results are doubtful; see the notes after them.", "structure": {"cell": {"a": 4.86, "b": 4.881, "c": 7.813, "alpha": 85.57, "beta": 85.09, "gamma": 65.11}, "sites": [["Ba", "1a", 0, 0, 0], ["Co", "1b", 0, 0, 0.5], ["S", "2i", 0.3742, 0.3754, 0.2905], ["O", "2i", 0.2396, 0.7107, 0.301], ["O", "2i", 0.2464, 0.2435, 0.4308], ["O", "2i", 0.2909, 0.7442, 0.6984], ["O", "2i", 0.3183, 0.3111, 0.1167]], "relaxed_in": "r²SCAN+U (U = 2.3 eV on Co)", "starting_structure": "a calculated one, made by putting other elements into a structure from the Materials Project or the Crystallography Open Database and relaxing it with the learned potential PET-OMat"}, "values": {"conductivity_W_per_m_K": 1.5, "conductivity_by_axis_W_per_m_K": {"a": 1.5, "b": 1.5, "c": 1.2}, "principal_conductivities_W_per_m_K": [1.1, 1.4, 1.9], "isotopically_pure_conductivity_W_per_m_K": 1.5, "conductivity_in_100_nm_grains_W_per_m_K": 1.3, "conductivity_by_axis_within_one_100_nm_grain_W_per_m_K": {"a": 1.3, "b": 1.3, "c": 0.95}, "frequency_below_which_heat_is_carried_in_100_nm_grains_cm-1": {"50%": 82, "90%": 246}, "percent_of_heat_by_the_lowest_three_branches_in_100_nm_grains": 47, "lattice_thermal_diffusivity_mm2_per_s": 0.74, "isochoric_heat_capacity_MJ_per_m3_K": 1.98, "heat_carriers": {"median_free_path_nm": 2.8, "median_speed_km_per_s": 2.3, "median_lifetime_ps": 1.3, "percent_of_heat_capacity_that_carries_half_the_heat": 2.8}, "frequency_below_which_heat_is_carried_cm-1": {"50%": 63, "90%": 230}, "percent_of_heat_by_frequency_cm-1": {"0 to 50": 43, "50 to 100": 20, "100 to 150": 14, "150 to 200": 10, "200 to 250": 5, "250 to 300": 2, "300 to 350": 1, "over 350": 5}, "percent_of_heat_by_branch": {"1": 10, "2": 23, "3": 21, "4": 4, "5": 4, "6": 4, "7 to 36": 33}, "modes_that_carry_the_most_heat": [{"branch": 3, "at": "q = (0, 0, 1/7)", "equivalent_wavevectors": 2, "frequency_cm-1": 32, "speed_km_per_s": 5.1, "lifetime_ps": 28, "percent_of_heat": 6.5}, {"branch": 3, "at": "q = (0, 1/11, 0)", "equivalent_wavevectors": 2, "frequency_cm-1": 38, "speed_km_per_s": 5.5, "lifetime_ps": 8.9, "percent_of_heat": 2.5}, {"branch": 3, "at": "q = (1/11, 1/11, 0)", "equivalent_wavevectors": 2, "frequency_cm-1": 30, "speed_km_per_s": 4.2, "lifetime_ps": 14, "percent_of_heat": 2.4}, {"branch": 2, "at": "q = (1/11, 1/11, 1/7)", "equivalent_wavevectors": 2, "frequency_cm-1": 25, "speed_km_per_s": 3.0, "lifetime_ps": 29, "percent_of_heat": 2.1}, {"branch": 3, "at": "q = (1/11, 0, 0)", "equivalent_wavevectors": 2, "frequency_cm-1": 37, "speed_km_per_s": 5.4, "lifetime_ps": 7.7, "percent_of_heat": 2.1}, {"branch": 2, "at": "q = (0, 1/11, −1/7)", "equivalent_wavevectors": 2, "frequency_cm-1": 24, "speed_km_per_s": 2.7, "lifetime_ps": 28, "percent_of_heat": 1.6}, {"branch": 2, "at": "q = (1/11, 0, 0)", "equivalent_wavevectors": 2, "frequency_cm-1": 22, "speed_km_per_s": 3.0, "lifetime_ps": 17, "percent_of_heat": 1.4}, {"branch": 3, "at": "q = (1/11, 1/11, 1/7)", "equivalent_wavevectors": 2, "frequency_cm-1": 43, "speed_km_per_s": 4.5, "lifetime_ps": 6.7, "percent_of_heat": 1.1}], "heat_capacity_weighted_anharmonic_linewidth_percent_of_frequency": 4.7, "cubic_forces_at_classical_thermal_displacements_percent_of_harmonic": 13, "four_phonon_percent_of_heat_carrying_phonons_scattering": 9, "tunnelling_percent_of_conductivity": 20}, "ground_state": {"method": "r²SCAN+U", "program": "dft", "energy_above_hull_meV_per_atom": 19, "magnetic_order": "antiferromagnetic"}, "notes_on_the_results": {"notes": ["Those differ slightly, which adds to the error of any difference between the runs, and can by itself fail a check.", "The isotopes' scattering is by Tamura's formula, with each atom's density of modes from our own sum over 27,777 wavevectors, in place of phono3py's widths.", "The four-phonon rates are our own sum of the golden rule. Beside the quartic constants, their amplitude has the cubic ones in second order, which cancel much of the quartic term where stiff bonds swing.", "Resonances, which the three-phonon rates already count, are subtracted from the four-phonon ones, and a rate that then falls below zero is set to zero.", "The direction of the lowest principal value lies 30° from the normal to a and b.", "The mean conductivity may not be converged, since in the relaxation-time approximation it changes by 12% between a coarser mesh of phonons and this one.", "The value along c is rough, since in the relaxation-time approximation it changes by 28% between a coarser mesh of phonons and this one.", "The conductivity would be 9% higher without four-phonon scattering, and 1% lower in the relaxation-time approximation.", "Our own correction for the longest sound waves, which phono3py's mesh samples poorly, gives 10% of the conductivity.", "The grains' walls are taken to scatter every phonon. The conductivity in grains includes 0.30 W/(m K) of tunnelling, which was calculated again with the walls' scattering added to the modes' widths. The values by axis within one grain include tunnelling.", "Tunnelling isn't calculated again for the mean values without four-phonon scattering and with one isotope of each element, but is held at 0.30 W/(m K).", "By the fitted force constants, the lowest optical mode at Γ is 53 cm⁻¹, with 62% of its kinetic energy on O (21% on O4 and 15% on O2) and 32% on Ba; and the lowest mode of the waves that double the cell, at q = (1/2, 1/2, 1/2), is 21 cm⁻¹, with 70% of its kinetic energy on Ba and 28% on O (12% on O3 and 11% on O1). Under 40 cm⁻¹ the fit can be off by tens of cm⁻¹, and can hide a weak instability. A mode can be low because its atoms are heavy, so these shares needn't show which atom is held most loosely.", "At 300 K its phonons are strongly damped. Heat then also shifts their frequencies, which is left out, and can change the value by a third or more.", "A separate calculation of its harmonic spectrum, by frozen waves, found no imaginary mode at its own wavevectors.", "The remaining notes are on the crystal's structure and ground state.", "The crystal's relaxation began in space group C2/m with 12 atoms in the primitive cell, and didn't keep that symmetry."]}, "run_times": {"this_property": ["Drawing of randomly displaced supercells: 2 s on 4 vCPUs (AMD EPYC).", "r²SCAN+U single point, 63 runs (spin-polarised): from 36 s (72 atoms, 4 k-points) to 10 min (120 atoms, 2×2×2 k-mesh) on 16 vCPUs, summing to 3.0 h.", "r²SCAN+U single point, 7 runs (spin-polarised): from 22 min (120 atoms, 2 k-points) to 34 min (120 atoms, 3 k-points) on 16 vCPUs (AMD EPYC), summing to 3.3 h.", "r²SCAN+U single point, 4 runs (120 atoms, 4 k-points, spin-polarised): 20 to 30 min each on 32 vCPUs (AMD EPYC), summing to 1.7 h.", "r²SCAN+U single point, with its SCF unconverged, 4 runs (120 atoms, 4 k-points, spin-polarised): 15 to 19 min each on 16 vCPUs (AMD EPYC), summing to 67 min.", "PBEsol+U single point, 4 runs (24 atoms, spin-polarised): from 12 s (16 k-points, light settings) to 32 s (45 k-points) on 4 vCPUs (Intel Xeon), summing to 81 s.", "PBEsol+U single point (24 atoms, 128 k-points, spin-polarised): 4 s on one H100 GPU.", "PBEsol+U search for the lowest filling of the orbitals, 2 runs (24 atoms, 12 k-points, spin-polarised, light settings): 10 to 89 s each on 4 vCPUs.", "PBEsol+U relaxation (24 atoms, 45 k-points, spin-polarised, 6 steps): 5 s on one H100 GPU.", "PBEsol+U single point with band energies (24 atoms, 128 k-points, bands at 146 k-points, spin-polarised): 36 s on 16 vCPUs (AMD EPYC).", "PBEsol+U single point with band energies (24 atoms, 128 k-points, bands at 45 k-points, spin-polarised): 4 s on one H100 GPU.", "PBEsol+U DFPT permittivity and Born charges with their ground state (24 atoms, 45 k-points, spin-polarised): 57 s on one H100 GPU.", "phono3py and our own script, phonon Boltzmann transport with three-phonon scattering and randomly sampled four-phonon processes, after a fit of force constants to given forces (12 atoms, 847 three-phonon q-points): 25 min on 16 vCPUs (Intel Xeon).", "Together these used 181 vCPU-hours and 70 s of an H100."]}}